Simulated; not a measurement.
{"formula": "CuIn2F8", "space_group": "C2/m", "property": "relaxed structure and formation energy", "method": {"name": "r²SCAN", "program": "dft", "known_error": "On oxides and halides in our tests, it missed measured formation enthalpies by 0.07 eV per atom and volumes by 1% on average. Its competing phases and elements may have used any of our builds. Put on one zero, their energies agreed within 0.13 meV per atom in nine of ten, but about one magnetic run in fifty ended in another state."}, "notes": ["A learned potential took the relaxation's first steps, and DFT finished it. No distortion of lower symmetry was looked for, except any that an order of spins or orbitals brings, so the crystal may be unstable against one.", "The hull is built from a list of measured and predicted phases of these elements, in the same method. Most of those were relaxed by a learned potential and then loosely by DFT, which in a few left the potential's cell as it was.", "In our tests the cohesive energies of 22 transition metals missed by 0.4 eV per atom on average, and a compound carries its elements' errors in proportion.", "A label such as F1 counts that element's sites, in the structure's order.", "The formation energy is relative to fcc Cu, tetragonal In and F₂ molecules.", "Our list of phases has no other structure of this formula, so none was compared.", "Its gap is called direct or indirect in the zone of the magnetic cell, which is twice as large as the crystal's primitive cell and folds its bands.", "r²SCAN can choose the wrong magnetic order, or give one to a crystal that really has none."], "caution": "Some of these results are doubtful; see the notes after them.", "values": {"formation_energy_eV_per_atom": -2.508, "energy_above_hull_meV_per_atom": 31, "cohesive_energy_eV_per_atom": 3.94, "band_gap_eV": 1.26, "gap_is_direct": false, "least_direct_gap_eV": 1.41, "density_g_per_cm3": 5.33, "volume_Å3_per_atom": 12.61, "magnetic_order": "antiferromagnetic", "kind_of_order_is_decided_in_this_method": true, "net_moment_μB_per_formula_unit": 0.0, "dimensions_of_bonding": 3, "is_polar": false, "nearest_neighbours_Å": {"Cu–F": 1.84, "In–F": 2.06}, "neighbours": {"Cu": "6 F (2 at 1.84 and 4 at 2.11 Å, the nearest two 180° apart) [CuF₆ octahedron, uneven bonds, angles 76 to 104°]", "In": "7 F at 2.06 to 2.21 Å", "F1": "1 Cu at 1.84 Å and 1 In at 2.06 Å (Cu–F–In 174°)", "F2": "2 In at 2.12 and 2.13 Å (107° apart)", "F3": "1 Cu at 2.11 Å and 2 In at 2.14 and 2.21 Å"}, "shortest_distances_of_other_pairs_Å": {"In–In": 3.41, "Cu–In": 3.45}, "lowest_mixture_of_other_formulas": [{"formula": "InF3", "space_group": "R-3c", "share_of_atoms": 0.727, "formation_energy_eV_per_atom": -2.804, "structure_is_from": "the Materials Project"}, {"formula": "CuF2", "space_group": "P2_1/c", "share_of_atoms": 0.273, "formation_energy_eV_per_atom": -1.833, "structure_is_from": "the Materials Project"}], "energy_above_that_mixture_meV_per_atom": 31}, "structure": {"cell": {"a": 8.783, "b": 6.642, "c": 4.905, "beta": 104.18}, "sites": [["Cu", "2a", 0, 0, 0], ["In", "4i", 0.3195, 0, 0.5715], ["F", "4i", 0.1418, 0, 0.7786], ["F", "4i", 0.4348, 0, 0.2397], ["F", "8j", 0.1504, 0.196, 0.2823]], "relaxed_in": "r²SCAN", "before_relaxation": {"source": "a calculated one from the Alexandria database", "space_group": "C2/m", "cell": {"a": 8.877, "b": 6.757, "c": 5.03, "beta": 103.85}, "sites": [["Cu", "2a", 0, 0, 0], ["In", "4i", 0.3188, 0, 0.5685], ["F", "4i", 0.1487, 0, 0.7924], ["F", "4i", 0.4364, 0, 0.243], ["F", "8j", 0.1483, 0.1945, 0.2888]]}}, "notes_on_the_results": {"notes": ["Through its 6 F, Cu shares edges with 2 In, and corners with 6 In. Through its 7 F, In shares edges with 1 Cu and 3 In, and corners with 3 Cu.", "Without a U, the gap in r²SCAN of a compound with moments on an open d shell can be several times too narrow."]}, "run_times": {"relaxation_and_ground_state": ["The learned potential PET-MAD, first guess at the structure, which DFT may not use (11 atoms): 16 s on 4 vCPUs (AMD EPYC).", "r²SCAN single point, 9 runs: from 7 s (11 atoms, 48 k-points, light settings) to 18 s (22 atoms, 24 k-points, spin-polarised, light settings) on 4 vCPUs (AMD EPYC), summing to 1.9 min.", "r²SCAN single point, 5 runs (spin-polarised): from 6 s (22 atoms, 24 k-points, light settings) to 16 s (11 atoms, 320 k-points) on 16 vCPUs (AMD EPYC), summing to 56 s.", "r²SCAN relaxation (11 atoms, 150 k-points, spin-polarised, 6 steps): 13 s on 16 vCPUs (AMD EPYC).", "r²SCAN single point with band energies, 2 runs (22 atoms, 160 k-points, spin-polarised): 19 s (bands at 41 k-points) and 29 s (bands at 93 k-points) on 16 vCPUs (AMD EPYC).", "Together these used 40 vCPU-minutes."]}}